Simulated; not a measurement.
{"formula": "Ni3Te4Se2", "space_group": "C2/m", "property": "relaxed structure and formation energy", "method": {"name": "r²SCAN", "program": "dft", "known_error": "On compounds other than oxides and halides in our tests, it missed measured formation enthalpies by 0.06 eV per atom and volumes by 1.6% on average. Its competing phases and elements may have used any of our builds. Put on one zero, their energies agreed within 0.13 meV per atom in nine of ten, but about one magnetic run in fifty ended in another state."}, "notes": ["A learned potential took the relaxation's first steps, and DFT finished it. No distortion of lower symmetry was looked for, except any that an order of spins or orbitals brings, so the crystal may be unstable against one.", "The values with spin–orbit coupling rest on a further run, with no atom moved. All the others leave it out.", "The hull is built from a list of measured and predicted phases of these elements, in the same method. Most of those were relaxed by a learned potential and then loosely by DFT, which in a few left the potential's cell as it was.", "In our tests the cohesive energies of 22 transition metals missed by 0.4 eV per atom on average, and a compound carries its elements' errors in proportion.", "The states at the Fermi level are averaged over about 0.1 eV.", "A label such as Ni1 counts that element's sites, in the structure's order.", "The formation energy is relative to ferromagnetic fcc Ni, trigonal Te and trigonal Se.", "Our list of phases has no other structure of this formula, so none was compared."], "values": {"formation_energy_eV_per_atom": -0.232, "energy_above_hull_meV_per_atom": 27, "cohesive_energy_eV_per_atom": 3.35, "band_gap_eV": 0.0, "states_at_fermi_level_per_eV_per_atom": 0.52, "unenhanced_sommerfeld_coefficient_mJ_per_K2_per_mol_of_atoms": 1.22, "density_g_per_cm3": 7.39, "volume_Å3_per_atom": 21.1, "magnetic_order": "none", "formation_energy_with_spin_orbit_eV_per_atom": -0.229, "band_gap_with_spin_orbit_eV": 0.0, "states_at_fermi_level_with_spin_orbit_per_eV_per_atom": 0.52, "dimensions_of_bonding": 3, "is_polar": false, "nearest_neighbours_Å": {"Ni–Se": 2.45, "Ni–Te": 2.57}, "neighbours": {"Ni1": "2 Se at 2.45 Å and 4 Te at 2.58 Å [NiSe₂Te₄ octahedron, angles 85 to 95°]", "Ni2": "2 Se at 2.45 Å and 4 Te (2 at 2.57, 1 at 2.59 and 1 at 2.62 Å) [NiSe₂Te₄ octahedron, angles 81 to 102°]", "Te1": "3 Ni (2 at 2.57 and 1 at 2.62 Å)", "Te2": "3 Ni (2 at 2.58 and 1 at 2.59 Å) and 1 Te at 2.87 Å", "Se": "3 Ni at 2.45 Å"}, "shortest_distances_of_other_pairs_Å": {"Ni–Ni": 3.79}, "lowest_mixture_of_other_formulas": [{"formula": "NiTe2", "space_group": "P-3m1", "share_of_atoms": 0.667, "formation_energy_eV_per_atom": -0.225, "structure_is_from": "the Materials Project"}, {"formula": "NiSe2", "space_group": "Pa-3", "share_of_atoms": 0.333, "formation_energy_eV_per_atom": -0.325, "structure_is_from": "the Materials Project"}], "energy_above_that_mixture_meV_per_atom": 27}, "structure": {"cell": {"a": 19.159, "b": 3.792, "c": 5.233, "beta": 92.91}, "sites": [["Ni", "2a", 0, 0, 0], ["Ni", "4i", 0.3401, 0, 0.5278], ["Te", "4i", 0.2188, 0, 0.7356], ["Te", "4i", 0.453, 0, 0.2777], ["Se", "4i", 0.117, 0, 0.2132]], "relaxed_in": "r²SCAN", "before_relaxation": {"source": "a calculated one from the Open Quantum Materials Database", "space_group": "C2/m", "cell": {"a": 19.272, "b": 3.835, "c": 5.175, "beta": 92.41}, "sites": [["Ni", "2a", 0, 0, 0], ["Ni", "4i", 0.3401, 0, 0.5253], ["Te", "4i", 0.2186, 0, 0.7436], ["Te", "4i", 0.4526, 0, 0.2752], ["Se", "4i", 0.1175, 0, 0.2159]]}}, "notes_on_the_results": {"notes": ["Through its 4 Te and 2 Se, Ni1 shares edges with 2 Ni, and corners with 8 Ni (Ni–Se/Te–Ni 122 to 128°). Through its 4 Te and 2 Se, Ni2 shares edges with 4 Ni, and corners with 4 Ni (Ni–Se/Te–Ni 122 to 128°).", "The relaxed crystal is itself among the listed phases, one from OQMD.", "No lower state came from starting with parallel or opposed spins. The first, coarse run had moments, which died in the relaxation."]}, "run_times": {"relaxation_and_ground_state": ["The learned potential PET-OMat, first guess at the structure, which DFT may not use (9 atoms): 11 s on 4 vCPUs (AMD EPYC).", "r²SCAN single point, 4 runs (9 atoms): from 15 s (200 k-points, light settings) to 29 s (48 k-points, spin-polarised) on 4 vCPUs (AMD EPYC), summing to 76 s.", "r²SCAN single point, 8 runs: from 11 s (9 atoms, 200 k-points, spin-polarised, light settings) to 37 s (18 atoms, 96 k-points, spin-polarised, light settings) on 16 vCPUs (AMD EPYC), summing to 3.0 min.", "r²SCAN relaxation, 3 runs (9 atoms, 6 steps): from 29 s (480 k-points) to 30 s (200 k-points, spin-polarised) on 16 vCPUs (AMD EPYC), summing to 89 s.", "r²SCAN single point with band energies (9 atoms, 288 k-points, bands at 324 k-points): 25 s on 16 vCPUs (AMD EPYC).", "r²SCAN single point with density of states (9 atoms, 120 k-points, 960-point k-mesh for the density of states): 15 s on 16 vCPUs (AMD EPYC).", "r²SCAN+SOC single point with density of states (9 atoms, 120 k-points, 960-point k-mesh for the density of states): 55 s on 16 vCPUs (AMD EPYC).", "Together these used 1.7 vCPU-hours."]}}